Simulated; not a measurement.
{"formula": "VO3", "space_group": "C2/m", "property": "phonon spectrum", "method": {"name": "harmonic phonons by finite displacements in r²SCAN+rVV10", "program": "The DFT code for the forces and phonopy 4.13 for the interpolation, with our own scripts for the force constants and sums", "known_error": "In our tests of r²SCAN on magnetic insulators, mostly with a U, the highest optical frequency at Γ, without any longitudinal shift, was typically 1% from the measured one and at worst 35% (17 crystals), and the entropy, which lacks the spins' part, up to 22% too low (4)."}, "notes": ["The force constants are from frozen waves at 12 distinct wavevectors, on a superlattice that is at least 12 Å across.", "Its magnetic state has less symmetry than its space group, as has any distortion that comes with it, which can split modes, and where it makes two kinds of one named point, the softer is listed.", "The sums over the modes are given whether or not the crystal survives to each temperature, and leave out anharmonicity, thermal expansion and the spins' part.", "An instability between the calculated wavevectors could be missed, as could a weak one to a uniform strain.", "The Debye temperature is that of a Debye spectrum with the same mean frequency, and can lie far from the usual one, which rests on the sound waves.", "Wavevectors q are in the reciprocal axes of the conventional cell.", "The remaining notes are on the crystal's structure and ground state.", "Where the moments lie on non-metals, the gap in r²SCAN+rVV10 can be far narrower than a hybrid functional's.", "r²SCAN+rVV10 can choose the wrong magnetic order, or give one to a crystal that really has none."], "caution": "Some of these results are doubtful; see the notes after them.", "values": {"has_imaginary_modes": null, "highest_frequency_cm-1": 1605, "optical_frequencies_at_gamma_cm-1": [55, 80, 82, 87, 89, 89, 95, 102, 143, 150, 156, 160, 167, 168, 241, 247, 249, 260, 277, 277, 285, 285, 306, 324, 380, 393, 402, 402, 437, 449, 477, 482, 486, 494, 542, 544, 696, 709, 733, 757, 1086, 1089, 1110, 1133, 1605], "frequencies_at_zone_boundary_cm-1": {"q = (0, 0, 1/2)": [15, 22, 23, 52, 68, 76, 84, 91, 93, 96, 108, 142, 149, 157, 160, 167, 168, 241, 247, 249, 260, 277, 277, 285, 285, 306, 324, 380, 393, 401, 403, 444, 449, 481, 482, 486, 494, 544, 551, 696, 709, 733, 757, 1087, 1089, 1133, 1135, 1605], "q = (1, 0, 0)": [44, 70, 75, 75, 78, 79, 86, 87, 91, 93, 106, 161, 164, 168, 169, 182, 193, 246, 260, 275, 276, 284, 284, 299, 308, 329, 330, 337, 345, 393, 423, 463, 473, 479, 489, 493, 503, 561, 612, 695, 710, 857, 879, 1091, 1102, 1105, 1116, 1605], "q = (1, 0, 1/2)": [46, 70, 72, 77, 77, 78, 83, 86, 93, 96, 108, 160, 165, 168, 170, 182, 193, 246, 260, 275, 276, 284, 284, 299, 308, 329, 330, 337, 345, 393, 423, 463, 473, 479, 490, 493, 503, 566, 606, 695, 710, 860, 870, 1097, 1098, 1108, 1113, 1605], "q = (1/2, 1/2, 1/2)": [49, 63, 65, 74, 95, 101, 107, 107, 112, 126, 127, 152, 160, 195, 196, 200, 203, 217, 219, 280, 282, 364, 365, 368, 370, 377, 380, 393, 398, 403, 412, 434, 461, 466, 485, 517, 532, 592, 620, 781, 795, 832, 834, 1087, 1090, 1100, 1102, 1601], "q = (1/2, 1/2, 0)": [50, 63, 69, 73, 91, 97, 102, 110, 123, 123, 125, 152, 160, 194, 197, 200, 203, 217, 219, 280, 282, 363, 365, 368, 370, 377, 380, 393, 398, 403, 412, 434, 461, 466, 486, 517, 532, 592, 620, 780, 796, 832, 833, 1087, 1089, 1099, 1102, 1601]}, "dispersion_cm-1": {"(ζ, 0, 0)": {"ζ = 0": [0, 0, 0, 55, 80, 82, 87, 89, 89, 95, 102, 143, 150, 156, 160, 167, 168, 241, 247, 249, 260, 277, 277, 285, 285, 306, 324, 380, 393, 402, 402, 437, 449, 477, 482, 486, 494, 542, 544, 696, 709, 733, 757, 1086, 1089, 1110, 1133, 1605], "ζ = 1/2*": [30, 34, 49, 76, 78, 85, 85, 90, 95, 116, 122, 126, 142, 163, 168, 176, 181, 243, 253, 266, 275, 275, 278, 285, 285, 316, 335, 366, 382, 406, 433, 444, 459, 482, 491, 496, 503, 523, 552, 696, 710, 793, 833, 1088, 1094, 1107, 1126, 1605], "ζ = 1": [44, 70, 75, 75, 78, 79, 86, 87, 91, 93, 106, 161, 164, 168, 169, 182, 193, 246, 260, 275, 276, 284, 284, 299, 308, 329, 330, 337, 345, 393, 423, 463, 473, 479, 489, 493, 503, 561, 612, 695, 710, 857, 879, 1091, 1102, 1105, 1116, 1605]}, "(0, ζ, 0)": {"ζ = 0": [0, 0, 0, 55, 80, 82, 87, 89, 89, 95, 102, 143, 150, 156, 160, 167, 168, 241, 247, 249, 260, 277, 277, 285, 285, 306, 324, 380, 393, 402, 402, 437, 449, 477, 482, 486, 494, 542, 544, 696, 709, 733, 757, 1086, 1089, 1110, 1133, 1605], "ζ = 1/2*": [48, 63, 68, 73, 95, 95, 104, 108, 113, 124, 130, 155, 159, 191, 198, 199, 200, 218, 219, 279, 283, 360, 363, 365, 373, 377, 386, 394, 398, 403, 406, 443, 454, 461, 484, 517, 536, 588, 617, 787, 807, 823, 834, 1087, 1089, 1099, 1102, 1601], "ζ = 1": [44, 70, 75, 75, 78, 79, 86, 87, 91, 93, 106, 161, 164, 168, 169, 182, 193, 246, 260, 275, 276, 284, 284, 299, 308, 329, 330, 337, 345, 393, 423, 463, 473, 479, 489, 493, 503, 561, 612, 695, 710, 857, 879, 1091, 1102, 1105, 1116, 1605]}, "(0, 0, ζ)": {"ζ = 0": [0, 0, 0, 55, 80, 82, 87, 89, 89, 95, 102, 143, 150, 156, 160, 167, 168, 241, 247, 249, 260, 277, 277, 285, 285, 306, 324, 380, 393, 402, 402, 437, 449, 477, 482, 486, 494, 542, 544, 696, 709, 733, 757, 1086, 1089, 1110, 1133, 1605], "ζ = 1/4*": [10, 15, 15, 53, 73, 81, 84, 90, 91, 96, 105, 142, 150, 156, 160, 167, 168, 241, 247, 249, 260, 277, 277, 285, 285, 306, 324, 380, 393, 401, 403, 441, 449, 479, 482, 486, 494, 542, 548, 696, 709, 733, 757, 1087, 1089, 1119, 1136, 1605], "ζ = 1/2": [15, 22, 23, 52, 68, 76, 84, 91, 93, 96, 108, 142, 149, 157, 160, 167, 168, 241, 247, 249, 260, 277, 277, 285, 285, 306, 324, 380, 393, 401, 403, 444, 449, 481, 482, 486, 494, 544, 551, 696, 709, 733, 757, 1087, 1089, 1133, 1135, 1605]}}, "density_of_states": {"bin_width_cm-1": 100, "percent_of_modes": [16, 18, 12, 15, 12, 6, 2, 4, 4, 0, 5, 4, 0, 0, 0, 0, 2]}, "mean_frequency_cm-1": 414, "mean_frequency_by_element_cm-1": {"V": 363, "O": 430}, "debye_temperature_of_the_mean_frequency_K": 794, "widest_gap_cm-1": 464, "branch_groups": [{"branches": 17, "range_cm-1": [0, 205], "kinetic_energy_percent": {"O": 72, "V": 28}}, {"branches": 26, "range_cm-1": [216, 884], "kinetic_energy_percent": {"O": 76, "V": 24}}, {"branches": 4, "range_cm-1": [1086, 1137], "kinetic_energy_percent": {"O": 76, "V": 24}}, {"branches": 1, "range_cm-1": [1601, 1605], "kinetic_energy_percent": {"O": 100}}], "zero_point_energy_meV_per_atom": 76.9, "vibrational_free_energy_meV_per_atom": {"50 K": 77, "100 K": 74, "200 K": 63, "298 K": 45, "600 K": -46, "1000 K": -219}, "vibrational_entropy_J_per_K_mol_atoms": {"50 K": 2.3, "100 K": 6.6, "200 K": 14.7, "298 K": 21.2, "600 K": 35.5, "1000 K": 47.3}, "isochoric_heat_capacity_J_per_K_mol_atoms": {"50 K": 4.1, "100 K": 8.6, "200 K": 14.7, "298 K": 18.0, "600 K": 22.3, "1000 K": 23.8}, "isochoric_specific_heat_at_298_K_J_per_g_K": 0.73, "mean_on_site_force_constant_N_per_m": {"V": 625, "O": 298}, "rms_displacement_along_one_axis_at_298_K_Å": null, "rms_displacement_along_one_axis_at_0_K_Å": null, "rms_displacement_by_axis_at_298_K_Å": null}, "structure": {"cell": {"a": 11.617, "b": 3.59, "c": 10.472, "beta": 94.16}, "sites": [["V", "4i", 0.0751, 0, 0.1486], ["V", "4i", 0.2161, 0, 0.8491], ["O", "4i", 0.0728, 0, 0.2972], ["O", "4i", 0.0744, 0, 0.9096], ["O", "4i", 0.1948, 0, 0.7008], ["O", "4i", 0.2468, 0, 0.1103], ["O", "4i", 0.3879, 0, 0.8819], ["O", "4i", 0.4518, 0, 0.4746]], "relaxed_in": "r²SCAN+rVV10", "starting_structure": "a calculated one from the Alexandria database"}, "ground_state": {"method": "r²SCAN+rVV10", "program": "dft", "energy_above_hull_meV_per_atom": 48, "magnetic_order": "antiferromagnetic"}, "notes_on_the_results": {"notes": ["No Born charges could be had, so the LO–TO splitting is left out near Γ, and the top of each band of modes may be too low. So may the highest frequency, and any gap between the bands may be too wide or not be real.", "No mode is imaginary at the wavevectors that were calculated. Between them the interpolation dips to 28i cm⁻¹ in a few modes, which is probably its own error. The interpolation dips at q = (1/4, 0, 1/8) too, where there is no direct result.", "The zone's boundary is listed only where a wave doubles the cell. The softest mode there has 56% of its kinetic energy on V and 44% on O, and moves the atoms mostly along a.", "The displacements are unsettled and may be far off, and the sums at 50 to 200 K are less sure than the rest, since they rest on the longest waves, which the interpolation makes too soft.", "A mode at Γ or on the zone's boundary is too soft, beside the calculation's noise, to be sure of its frequency or that it's real.", "The forces are those of its calculated antiferromagnetic order at 0 K.", "The dispersion's lines are in the reciprocal axes of the conventional cell, and run from Γ up to the wave that doubles the primitive cell. A point with * is interpolated, which is least sure for the lowest branches, and can make a real mode imaginary. The moments make some equivalent directions unlike. Each line is only one of those, and its indices don't say which. Here the interpolation may well make the lowest modes too soft. Without the LO–TO splitting, its longitudinal modes may be too low at ζ = 0, and any interpolated point is less sure.", "The remaining notes are on the crystal's structure and ground state.", "Learned potentials relaxed some other structures of this formula and put them higher, and DFT didn't calculate them, so one may still be lower."]}, "run_times": {"this_property": ["r²SCAN+rVV10 single point, 313 runs (spin-polarised): from 62 s (32 atoms, 144 k-points) to 14 min (64 atoms, 72 k-points) on 16 vCPUs, summing to 25 h.", "PBEsol+U single point, 2 runs (32 atoms, spin-polarised): 13 s (24 k-points) and 59 s (96 k-points) on 16 vCPUs (AMD EPYC).", "PBEsol+U relaxation, 3 runs (32 atoms, spin-polarised): from 24 s (40 k-points, 2 steps) to 84 s (48 k-points, 11 steps) on 16 vCPUs (AMD EPYC), summing to 2.8 min.", "PBEsol+U single point with band energies, 2 runs (32 atoms, 90 k-points, spin-polarised): 65 s (bands at 51 k-points) and 1.7 min (bands at 174 k-points) on 16 vCPUs (AMD EPYC).", "phonopy, phonon spectrum and thermal properties from given force constants (16 atoms): 5 s on 4 vCPUs (Intel Xeon).", "phonopy, phonon density of states from given force constants (16 atoms): 4 s on 4 vCPUs (Intel Xeon).", "phonopy, phonon dispersion from given force constants (16 atoms): 3 s on 4 vCPUs (Intel Xeon).", "Together these used 408 vCPU-hours."]}}